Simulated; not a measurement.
{"series": "Capture at the levels of Ir_Hf in monoclinic HfO₂", "what_changes": "the charge", "about": "These values are gathered from the members' own records, and the series may have further members that aren't given here. A pair of members is compared in the methods that have both. The methods disagree on it if two put it in opposite orders, each by more than any stated margin, and it's otherwise too close to tell if one is within that margin. Signs are counted likewise. A percentage is null where the mean size is within the margin. Agreement between methods doesn't show that they're right.", "quantities": [{"quantity": "the level above the valence band, in eV", "methods_and_checks": ["DFT, in supercells of 120 to 224 sites, with the screened hybrid HSE06, r²SCAN with 1/ε∞ of exact exchange (DD-r²SCAN), the middle-range hybrid HISS and plain r²SCAN. Each has its own band edges and its own curves, along the line between the two charges' minima. A small v is a vacancy. HSE06's levels passed their lab check, missing 55 measured ones, mostly in Si, Ge and GaN, by 0.13 eV on average (10% of the gap), while HISS's and r²SCAN's failed it. HSE06's differences within a host missed by 0.14 eV, nearly their own mean size, its only three in oxides were about 0.4 eV too shallow, and no gate oxide or silicon nitride was checked."], "members": [{"member": "(+2/+1)", "note": "Its own record has further notes.", "HSE06": 0.9, "DD-r²SCAN": 1.26, "HISS": 1.13, "r²SCAN": 0.44}, {"member": "(+1/0)", "note": "Its own record has further notes.", "HSE06": 1.66, "DD-r²SCAN": 1.91, "HISS": 1.94, "r²SCAN": 1.09}, {"member": "(0/-1)", "HSE06": 2.61, "DD-r²SCAN": 3.03, "HISS": 3.11, "r²SCAN": 2.01}, {"member": "(-1/-2)", "note": "-2 is never the stable charge. Its own record has further notes.", "HSE06": 4.74, "DD-r²SCAN": 5.09, "HISS": 5.43, "r²SCAN": 3.87}, {"member": "(-2/-3)", "note": "-2 is never the stable charge.", "HSE06": 4.1, "DD-r²SCAN": 4.68, "HISS": 4.96, "r²SCAN": 3.29}, {"member": "(-5/-6)", "note": "Its own record has further notes. It's outside the gap in r²SCAN. The search for starts, in HSE06 or r²SCAN, met a state well under its own lowest Ir_Hf(-6), at this charge or another, in which the host had rearranged further or another defect had formed. That state wasn't taken as a start.", "HSE06": 5.62, "HISS": 6.31, "r²SCAN": 4.79}]}, {"quantity": "the mean of the two charges' relaxation energies, in eV", "methods_and_checks": ["DFT, in supercells of 120 to 224 sites, with the screened hybrid HSE06, r²SCAN with 1/ε∞ of exact exchange (DD-r²SCAN), the middle-range hybrid HISS and plain r²SCAN. Each has its own band edges and its own curves, along the line between the two charges' minima. A small v is a vacancy. These missed their lab check: 20 in HSE06, mostly in GaN, were too large by 0.17 eV on average (53% of their mean), as an offset and not a factor, though changes within a host were good to 28%."], "members": [{"member": "(+2/+1)", "note": "Its own record has further notes.", "HSE06": 0.81, "HISS": 0.9, "r²SCAN": 0.68}, {"member": "(+1/0)", "note": "Its own record has further notes.", "HSE06": 1.41, "DD-r²SCAN": 1.49, "r²SCAN": 1.22}, {"member": "(0/-1)", "DD-r²SCAN": 0.88, "HISS": 0.92, "r²SCAN": 0.82}, {"member": "(-1/-2)", "note": "-2 is never the stable charge. Its own record has further notes. HSE06's, HISS's and r²SCAN's rest on an extended curve.", "HSE06": 2.54, "DD-r²SCAN": 2.51, "HISS": 2.58, "r²SCAN": 2.39}, {"member": "(-2/-3)", "note": "-2 is never the stable charge.", "HSE06": 0.97, "DD-r²SCAN": 1.03, "HISS": 1.1, "r²SCAN": 0.85}, {"member": "(-5/-6)", "note": "Its own record has further notes. HSE06's, HISS's and r²SCAN's rest on an extended curve.", "DD-r²SCAN": 1.5, "HISS": 1.57, "r²SCAN": 1.34}]}, {"quantity": "the classical barrier to capturing an electron, in eV, where the level is in the gap and the curves give one under 2.5", "methods_and_checks": ["DFT, in supercells of 120 to 224 sites, with the screened hybrid HSE06, r²SCAN with 1/ε∞ of exact exchange (DD-r²SCAN), the middle-range hybrid HISS and plain r²SCAN. Each has its own band edges and its own curves, along the line between the two charges' minima. A small v is a vacancy. These missed their lab check: half of 16 in HSE06 were 0.12 to 2.3 eV where the measured activation energy is under 0.09, so a high one doesn't show that the real capture is slow."], "members": [{"member": "(+2/+1)", "note": "Its own record has further notes. HSE06's is over 2.5."}, {"member": "(+1/0)", "note": "Its own record has further notes. HSE06's and r²SCAN's rest on an extended curve."}, {"member": "(0/-1)"}, {"member": "(-1/-2)", "note": "-2 is never the stable charge. Its own record has further notes. HSE06's is 0.3 to 0.5, by where the extension begins. HISS's and r²SCAN's rest on an extended curve.", "DD-r²SCAN": 0.04}, {"member": "(-2/-3)", "note": "-2 is never the stable charge.", "HSE06": 0.08, "HISS": 0.04, "r²SCAN": 0.05}, {"member": "(-5/-6)", "note": "Its own record has further notes."}]}, {"quantity": "the classical barrier to capturing a hole, in eV, where the level is in the gap and the curves give one under 2.5", "methods_and_checks": ["DFT, in supercells of 120 to 224 sites, with the screened hybrid HSE06, r²SCAN with 1/ε∞ of exact exchange (DD-r²SCAN), the middle-range hybrid HISS and plain r²SCAN. Each has its own band edges and its own curves, along the line between the two charges' minima. A small v is a vacancy. These missed their lab check: half of 16 in HSE06 were 0.12 to 2.3 eV where the measured activation energy is under 0.09, so a high one doesn't show that the real capture is slow."], "members": [{"member": "(+2/+1)", "note": "Its own record has further notes.", "HSE06": 0.01, "DD-r²SCAN": 0.07, "HISS": 0.02, "r²SCAN": 0.02}, {"member": "(+1/0)", "note": "Its own record has further notes.", "HSE06": 0.04, "DD-r²SCAN": 0.09, "HISS": 0.08, "r²SCAN": 0.0}, {"member": "(0/-1)", "note": "HSE06's, DD-r²SCAN's, HISS's and r²SCAN's rest on an extended curve."}, {"member": "(-1/-2)", "note": "-2 is never the stable charge. Its own record has further notes. HSE06's, DD-r²SCAN's, HISS's and r²SCAN's rest on an extended curve."}, {"member": "(-2/-3)", "note": "-2 is never the stable charge. HSE06's is over 2.5. r²SCAN's rests on an extended curve."}, {"member": "(-5/-6)", "note": "Its own record has further notes. HSE06's is over 2.5."}]}]}